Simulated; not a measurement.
{"fragment": "C6H6", "formula": "C6H6", "abbreviations": {"C6H6": "benzene, C6H6"}, "face": "Mo₅Si₃(110)", "about": "Part of a network of reactions for the thermal atomic layer deposition of Mo5Si3 on itself. The slab was cut from the crystal at rev-vdW-DF2's lattice (a = 9.661, c = 4.905 Å), and is 6.8 Å thick, with its lowest 39% of atoms held and Si outermost. In rev-vdW-DF2 it had the lowest surface energy of 18 endings of 3 low-index faces that aren't polar, each in its smallest cell, at chemical potentials midway between those of the film's equilibria with its two neighbouring solids. In rev-vdW-DF2's tests of this slab with Cl, CO and an adatom, a finer k-mesh than the energies' moved an energy of adsorption by up to 0.01 eV (0.7%), a wider cell (where the site was the same) by 0.010 eV (0.5%), and more held layers by 0.11 eV (5.8%), where the percentages are of those energies' mean size.", "method": "Plane-wave PAW DFT. rev-vdW-DF2 made the structures and vibrations, from starts that learned potentials proposed, and r²SCAN+rVV10, optB88-vdW and RPBE are single points on those structures. optB88-vdW is close kin to rev-vdW-DF2, so their agreement shows little, and RPBE has no dispersion, so it binds large fragments too weakly. A star marks what is adsorbed. Each fragment is alone in its cell on a clean face, where a film that grows is crowded and rough. Energies are electronic, with no zero-point energy unless they say so. The slab is Mo30Si24, with its lowest 21 atoms held, in a cell of 1.01 nm² by 25 Å, with a dipole correction. Its k-mesh is 2×2 shifted for structures and 3×3 for energies, which are extrapolated from a Gaussian smearing of 0.2 eV. Each energy had a search for lower electronic states. rev-vdW-DF2's also tested for a magnet, and the other methods have spin only where it found one. Free molecules and solids were relaxed in rev-vdW-DF2 too, in cells and meshes of their own, and each method has one cutoff for them and the slab. Atoms count as bonded within 1.22 times the sum of their covalent radii plus 0.1 Å, and hollows of different stacking aren't told apart. Wavenumbers are with the slab held still, so by the reduced mass the stretch of a bond to one of its atoms is too low, by up to about half where that atom is much the lighter.", "search": "The learned potential PET-MAD relaxed 112 starts, which were made by docking it at random sites. It then tried 96 changes to the lowest. Another learned potential relaxed 144 more starts. DFT relaxed 5 of the proposed structures.", "known_errors": ["Against 9 binding energies of H, O and small molecules on Ru, Rh and Ir, derived from measurements, the mean absolute error was 0.33 eV (29% of the mean size) in rev-vdW-DF2, 0.49 (43%) in r²SCAN+rVV10, 0.33 (29%) in optB88-vdW and 0.29 (25%) in RPBE. In rev-vdW-DF2, all of them were too strong. RPBE's error is mostly that of NH₃ and two alkanes, which it binds too weakly or not at all. In rev-vdW-DF2, 7 differences between them of over 0.2 eV (0.61 on average) were 25% off, and 100% had the right sign. So rev-vdW-DF2 missed our pass mark (0.2 eV and 25%, with differences under 50% off and 85% right in sign). Trends between faces are barely tested. No measured case had a halogen, a precursor or a large ligand, or was on Mo or a compound.", "A random 75 early fragments were searched again, about three times as hard and from another seed. In rev-vdW-DF2 that found a state over 0.1 eV lower (3% of a mean formation energy) in 6 of them, by at most 0.8 eV. The larger ones among them had had about 50 to 65 starts on PET-MAD, where later ones have 112."], "adsorption_energy_eV": {"reaction": "C6H6(g) → C6H6*", "rev-vdW-DF2": -0.53, "r²SCAN+rVV10": -0.62, "optB88-vdW": -0.42, "RPBE": 0.87, "range": "1.49 eV, 244% of their mean size (0.20 eV without RPBE)", "signs": "differ, but only by RPBE's"}, "formation_energy_eV": {"reaction": "6 CH4(g) → C6H6* + 9 H2(g)", "rev-vdW-DF2": 5.83, "r²SCAN+rVV10": 6.65, "optB88-vdW": 5.86, "RPBE": 7.86, "range": "2.03 eV, 31% of their mean size (0.82 eV without RPBE)", "signs": "agree"}, "desorption": {"about": "Whole, by detailed balance with an ideal gas, assuming that every collision sticks with no barrier, on 15 sites a nm². It may react sooner. The adsorbate's atoms vibrate harmonically on a rigid slab, with imaginary modes and those under 50 cm⁻¹ raised to that, which understates the entropy of what is loosely bound.", "°C": [200, 300, 400], "rev-vdW-DF2_zero_point_change_on_adsorbing_eV": -0.04, "free_energy_of_adsorption_at_10_Pa_eV": {"rev-vdW-DF2": [0.74, 1.01, 1.28], "r²SCAN+rVV10": [0.65, 0.92, 1.19]}, "log10_rate_constant_per_s": {"rev-vdW-DF2": [11.9, 12.8, 13.5], "r²SCAN+rVV10": [10.9, 12.0, 12.8], "range": [1.0, 0.8, 0.7]}, "unbound_at_this_structure_or_too_weakly_bound_for_a_rate_in": ["optB88-vdW", "RPBE"]}, "in_rev-vdW-DF2": {"bonded": "C to 1 Si (×2); C to 1 Mo (×2)", "bonds_to_the_slab_Å": {"C1–Si(s)": [1.94], "C3–Si(s)": [1.95], "C9–Mo(s)": [2.38], "C11–Mo(s)": [2.38]}, "own_bonds_Å": {"C1–C3": 1.54, "C3–C5": 1.49, "C5–C7": 1.35, "C7–C9": 1.47, "C1–C11": 1.5, "C9–C11": 1.43}, "bader_charge_e": -1.42, "bader_charges_e": {"C1": -0.56, "C3": -0.55, "C5": -0.04, "C7": -0.04, "C9": -0.21, "C11": -0.18}, "work_function_eV": {"clean": 4.92, "with_it": 4.28}, "d_band_centre_of_the_bonded_atoms_when_clean_eV": -0.32, "largest_move_of_a_slab_atom_Å": 0.13, "wavenumbers_cm-1": "105 132 192 222 266 363 458 533 552 565 643 708 811 838 855 901 907 920 980 995 1027 1058 1098 1135 1213 1256 1291 1359 1369 1561 2724 2932 2982 3028 3068 3087", "poses_and_their_eV_above_it_on_the_structures_mesh": [["C to 1 Si (×2); C to 1 Mo (×2)", 0.0], ["no bond to the slab", 0.18]], "structure_Å": "C1 0.00 0.00 1.74; H2 0.59 -0.23 2.65; C3 -0.88 1.26 1.87; H4 -0.38 2.04 2.46; C5 -2.28 1.00 2.32; H6 -2.79 1.77 2.90; C7 -2.93 -0.13 1.94; H8 -3.98 -0.29 2.19; C9 -2.22 -1.19 1.21; H10 -2.68 -2.21 1.27; C11 -0.79 -1.17 1.23; H12 -0.27 -2.13 1.28; Si(s) 0.97 0.14 0.07; Si(s) -0.97 1.88 0.03; Mo(s) -1.48 -0.63 -0.98"}, "run_times": ["a search for a fragment's poses with the learned potential PET-MAD (66 atoms): 481 s on 16 vCPUs (Intel Xeon).", "relaxations with a learned potential, and not DFT (66 atoms): 23 s on one shared H100.", "rev-vdW-DF2 relaxation of a slab, 6 runs (54 to 66 atoms): 20 to 352 s each on 16 vCPUs (AMD EPYC, Intel Xeon).", "rev-vdW-DF2 single point on a slab, with a search for lower electronic states, 3 runs (54 to 66 atoms): 17 to 144 s each on 16 vCPUs (AMD EPYC, Intel Xeon).", "r²SCAN+rVV10 single point on a slab, with a search for lower electronic states, 2 runs (54 to 66 atoms): 51 to 129 s each on 16 vCPUs (AMD EPYC).", "optB88-vdW single point on a slab, with a search for lower electronic states, 2 runs (54 to 66 atoms): 34 to 41 s each on 16 vCPUs (AMD EPYC, Intel Xeon).", "RPBE single point on a slab, with a search for lower electronic states, 2 runs (54 to 66 atoms): 31 to 41 s each on 16 vCPUs (AMD EPYC, Intel Xeon).", "rev-vdW-DF2 force constants of an adsorbate by finite differences in the DFT code, 2 runs (66 atoms): 404 to 686 s each on 16 vCPUs (Intel Xeon)."]}